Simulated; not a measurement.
{"formula": "HfZrS6", "space_group": "Pm", "property": "Seebeck coefficient against doping and temperature", "of": {"carriers": "electrons"}, "method": {"name": "Boltzmann equation at a constant relaxation time, on HSE06's bands with spin–orbit coupling, as our own script fitted them to its levels and r²SCAN's", "program": "The DFT code and BoltzTraP2 26.3.1", "known_error": "In our only tests with gaps over 1 eV in r²SCAN, on three oxides and TiCoSb, whose gaps reach 2.2 eV, it fell short of all 14 measured coefficients, typically by a third. Our checks add no k-points between the lines that a note describes, so a value can occasionally be off by several times what they show, above all where many bands cross near an edge, as in a supercell."}, "notes": ["Each mass is that of one parabolic band with as many electrons and the same conductivity or Seebeck coefficient.", "While one sign of carrier conducts, the coefficient depends on how the relaxation time changes with energy, and not on its length. The second set of values has scattering in proportion to the density of states, which in doped crystals missed measurements by more, nearly always falling short, and sometimes had the wrong sign.", "The highest power factor is sought among the dopings of 10¹⁷ to 10²¹ per cm³ that give the coefficient the carriers' own sign, and leave the Fermi level within 0.5 eV of the gap.", "Doping only moves the Fermi level in the static crystal's bands, which is crude at 10²¹ per cm³. Phonon drag and polarons are left out, and whether the crystal can be so doped or so heated isn't calculated.", "The remaining notes are on the crystal's structure and ground state.", "The gap in r²SCAN+rVV10 is typically 20 to 30% too narrow, by our tests."], "caution": "Some of these results are doubtful; see the notes after them.", "values": {"net_doping_per_cm3": [1e+18, 1e+19, 1e+20, 1e+21], "seebeck_coefficient_microvolt_per_K": {"300 K": [-532, -334, -142, -25], "600 K": [-597, -399, -202, -53], "900 K": [-638, -440, -243, -84]}, "seebeck_coefficient_with_scattering_by_density_of_states_microvolt_per_K": {"300 K": [-514, -318, -134, 4], "600 K": [-583, -385, -189, -8], "900 K": [-615, -417, -219, -29]}, "seebeck_coefficient_by_axis_microvolt_per_K": {"best conducting": {"300 K": [-534, -336, -143, -27], "600 K": [-599, -401, -204, -54], "900 K": [-639, -441, -244, -79]}, "second": {"300 K": [-529, -331, -139, -13], "600 K": [-592, -393, -196, -49], "900 K": [-633, -435, -238, -109]}, "third": {"300 K": [null, null, null, null], "600 K": [null, null, null, null], "900 K": [null, null, null, null]}}, "conductivity_over_relaxation_time_1e18_per_ohm_m_s": {"300 K": [0.039, 0.39, 3.9, 32], "600 K": [0.038, 0.38, 3.7, 31], "900 K": [0.036, 0.36, 3.6, 30]}, "conductivity_over_relaxation_time_by_axis_1e18_per_ohm_m_s": {"best conducting": {"300 K": [0.092, 0.92, 9.1, 80], "600 K": [0.09, 0.9, 8.9, 77], "900 K": [0.086, 0.86, 8.6, 74]}, "second": {"300 K": [0.025, 0.25, 2.4, 16], "600 K": [0.023, 0.23, 2.2, 16], "900 K": [0.021, 0.21, 2.1, 16]}, "third": {"300 K": [null, null, null, null], "600 K": [null, null, null, null], "900 K": [null, null, null, null]}}, "undoped_seebeck_coefficient_microvolt_per_K": {"900 K": -266}, "undoped_seebeck_coefficient_with_scattering_by_density_of_states_microvolt_per_K": {"900 K": -857}, "undoped_seebeck_coefficient_by_axis_microvolt_per_K": {"best conducting": {"900 K": -285}, "second": {"900 K": -385}, "third": {"900 K": 1088}}, "undoped_conductivity_over_relaxation_time_1e18_per_ohm_m_s": {"900 K": 7e-05}, "undoped_conductivity_over_relaxation_time_by_axis_1e18_per_ohm_m_s": {"best conducting": {"900 K": 0.00016}, "second": {"900 K": 3.9e-05}, "third": {"900 K": 5.7e-06}}, "undoped_carriers_of_each_sign_per_cm3": {"900 K": 1200000000000000.0}, "fermi_level_above_the_conduction_band_bottom_eV": {"300 K": [-0.1, -0.04, 0.04, 0.33], "600 K": [-0.25, -0.12, 0.01, 0.31], "900 K": [-0.41, -0.23, -0.03, 0.3]}, "conductivity_mass_in_electron_masses": {"300 K": [0.72, 0.72, 0.73, 0.88], "600 K": [0.75, 0.75, 0.76, 0.91], "900 K": [0.78, 0.78, 0.79, 0.93]}, "seebeck_mass_in_electron_masses": {"300 K": [1.4, 1.3, 1.2, 0.82], "600 K": [1.1, 1.1, 1.1, 0.9], "900 K": [1.0, 1.0, 0.99, 0.98]}, "highest_power_factor_over_relaxation_time_1e10_W_per_m_K2_s": {"300 K": 7.9, "600 K": 16, "900 K": 25}, "doping_at_that_power_factor_per_cm3": {"300 K": 8e+19, "600 K": 2e+20, "900 K": 3e+20}, "seebeck_coefficient_at_that_power_factor_microvolt_per_K": {"300 K": -164, "600 K": -167, "900 K": -162}, "gap_of_these_bands_eV": 1.94}, "structure": {"cell": {"a": 5.125, "b": 3.616, "c": 9.001, "beta": 97.41}, "sites": [["Hf", "1a", 0, 0, 0], ["Zr", "1b", 0.4303, 0.5, 0.6905], ["S", "1a", 0.1865, 0, 0.516], ["S", "1a", 0.478, 0, 0.9007], ["S", "1a", 0.5898, 0, 0.5132], ["S", "1b", 0.2441, 0.5, 0.1722], ["S", "1b", 0.839, 0.5, 0.175], ["S", "1b", 0.9532, 0.5, 0.7931]], "relaxed_in": "r²SCAN+rVV10", "starting_structure": "a calculated one from the Materials Project"}, "ground_state": {"method": "r²SCAN+rVV10", "program": "dft", "energy_above_hull_meV_per_atom": 0, "magnetic_order": "none"}, "notes_on_the_results": {"notes": ["The bands are r²SCAN's, corrected by a fit to HSE06's own levels at 58 k-points. Near the edges the fit misses a point that is left out of it by about 6 meV, on average.", "The bands have a gap of 1.94 eV, against a gap of 1.42 eV in r²SCAN with spin–orbit coupling.", "Within 0.3 eV of their bottom, the conduction bands have minima at the zone-boundary point k = (0, 0, 0.5) (one valley). Here k is in the reciprocal axes of the conventional cell. Valleys with a barrier of under 15 meV between them count as one. Where two bands cross, the interpolation can make the crossing look like a valley.", "The sums count the calculated bands' states within 1.2 eV of the band edges, with BoltzTraP2's limit on the Fermi function's argument (fd._FD_XMAX) set to 60. For the second set, our script finds the mean squared velocity at each energy in bins of 0.005 meV, on up to eight randomly shifted k-meshes.", "BoltzTraP2 interpolated the bands from 1,460 k-points that symmetry leaves distinct, and misses further points near the edges by about 1 meV. The crystal's lattice planes lie up to 8.9 Å apart, so each k-point near a band edge was put on a line of 16 across the zone, at right angles to those planes. As a check, the sums were repeated with lines of half as many, and with a Fourier series that is smoother from one line to the next, each time with other random shifts. That changes the given tables of Seebeck coefficients and conductivities by 2% or less, with a coefficient's size taken as at least 86 μV/K and at most 500. The values along an axis are null wherever it conducts under 2% as well as the best, since the fit's errors of a few meV can exceed the bands' own dispersion along it.", "The undoped values hang on the gap, and the coefficient above all on the assumption that electrons and holes have the same relaxation time. At 900 K they hold only for a perfect crystal, since a real one's defects can outnumber so few carriers. At 300 and 600 K so few carriers cross the gap that they aren't given.", "The values without an axis are for grains of all orientations side by side. In so low a symmetry the axes are the conductivity's principal ones, which are found anew at each doping and temperature. It can conduct under 5% as well along the third as it does at best, so the coefficient there is of little use."]}, "run_times": {"this_property": ["r²SCAN single point, 2 runs (8 atoms): 8 s (60 k-points) and 20 s (252 k-points) on 4 vCPUs (AMD EPYC).", "r²SCAN single point with band energies, 3 runs (8 atoms, 60 k-points): from 12 s (bands at 27 k-points) to 24 s (bands at 125 k-points) on 4 vCPUs (AMD EPYC), summing to 49 s.", "r²SCAN+SOC single point with band energies, 7 runs (8 atoms, 60 k-points): from 10 s (bands at 15 k-points) to 33 s (bands at 97 k-points) on 16 vCPUs (AMD EPYC), summing to 2.4 min.", "Gaussian-process model of a hybrid's correction to the bands, 3 runs: 5 to 6 s each on 4 vCPUs (Intel Xeon), summing to 17 s.", "HSE06+SOC single point with band energies, 2 runs (8 atoms, 32 k-points, light settings): 83 s (bands at 19 k-points) and 1.7 min (bands at 24 k-points) on 16 vCPUs (AMD EPYC).", "r²SCAN+SOC single point with band energies, 6 runs (8 atoms, 60 k-points): from 36 s (bands at 166 k-points) to 40 s (bands at 165 k-points) on 16 vCPUs (Intel Xeon), summing to 3.7 min.", "BoltzTraP2, band interpolation and Boltzmann transport, 3 runs (8 atoms, 22 bands): from 29 s (752 irreducible k-points) to 35 s (1,460 irreducible k-points) on 4 vCPUs (AMD EPYC), summing to 95 s.", "BoltzTraP2, band interpolation and search for valleys (8 atoms, 22 bands, 473 irreducible k-points): 6 s on 4 vCPUs (AMD EPYC).", "Together these used 2.7 vCPU-hours."]}}